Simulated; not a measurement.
{"fragment": "H", "formula": "H", "covered_by": "O*, 16 in the cell, or 14.3 a nm²", "face": "Mo(110)", "about": "Part of a network of reactions for the thermal atomic layer deposition of Mo on itself. The slab was cut from the crystal at rev-vdW-DF2's lattice (a = 3.149 Å), and is 6.7 Å thick, with its lowest 50% of atoms held. In rev-vdW-DF2's tests of this slab with Cl, CO and an adatom, a finer k-mesh than the energies' moved an energy of adsorption by up to 0.03 eV (1.5%), a wider cell (where the site was the same) by 0.02 eV (0.8%), and more held layers by 0.02 eV (0.9%), where the percentages are of those energies' mean size. ", "method": "Plane-wave PAW DFT in our DFT code. rev-vdW-DF2 made the structures and vibrations, from starts that learned potentials proposed, and r²SCAN+rVV10, optB88-vdW and RPBE are single points on those structures. optB88-vdW is close kin to rev-vdW-DF2, so their agreement shows little. RPBE has no dispersion, so it binds large fragments too weakly, to the slab and to each other. A star marks what is adsorbed. Energies are electronic, with no zero-point energy unless they say so. PET-MAD ran with D3 dispersion. The slab is Mo64, with its lowest 32 atoms held, in a cell of 1.12 nm² by 20 Å, with a dipole correction. Its k-mesh is 2×2 shifted for structures and 3×3 for energies, which are extrapolated from a Gaussian smearing of 0.2 eV. Each energy had a search for lower electronic states. rev-vdW-DF2's also tested for a magnet, and the other methods have spin only where it found one. In a bond or a structure the slab's atoms are marked (s) and the layer's (l), and z is from the slab's highest atom under the layer alone. Atoms count as bonded within 1.22 times the sum of their covalent radii plus 0.1 Å, and hollows of different stacking aren't told apart. Wavenumbers are with the slab held still, so by the reduced mass the stretch of a bond to one of its atoms is too low, by up to about half where that atom is much the lighter. The layer is held still too, so the stretch of a heavy atom's bond to one of its light atoms can be several times too low. The layer's copies are spectators, and whatever the equation names is added to them. Every structure has that same count, which stay whole on the slab but are arranged anew, and its energy is taken against the layer alone, as its own search arranged it, which needn't be the lowest way. What is added can squeeze the spectators into the rest of a small cell, which can cost more than on a wide face at this coverage. Only a metal atom that is added, bare or in a complex, may bond to spectators, and not if one of its ligands is their like. Any other bond to one counts as another species, and so as another step. Whether such a layer would form, or last at a process's temperature, isn't tested here.", "the_layer_alone_in_rev-vdW-DF2": {"copies_by_their_bonds": {"O to 3 Mo": 16}}, "known_errors": ["Against 9 binding energies of H, O and small molecules on Ru, Rh and Ir, derived from measurements, the mean absolute error was 0.33 eV (29% of the mean size) in rev-vdW-DF2, 0.49 (43%) in r²SCAN+rVV10, 0.33 (29%) in optB88-vdW and 0.29 (25%) in RPBE. In rev-vdW-DF2, all of them were too strong. RPBE's error is mostly that of NH₃ and two alkanes, which it binds too weakly or not at all. In rev-vdW-DF2, 7 differences between them of over 0.2 eV (0.61 on average) were 25% off, and 100% had the right sign. So rev-vdW-DF2 missed our pass mark (0.2 eV and 25%, with differences under 50% off and 85% right in sign). Trends between faces are barely tested. No measured case had a halogen, a precursor or a large ligand, or was on Mo or a compound.", "That check is of clean faces. Among spectators only two values were checked, water's binding among O on Ru and CO's barrier to burning among O on Rh (with 0.44 of a layer, against the measured 0.5), and the mean absolute error was 0.18 eV (20% of the mean size) in rev-vdW-DF2, 0.33 (37%) in r²SCAN+rVV10, 0.18 (21%) in optB88-vdW and 0.27 (30%) in RPBE. These are too few for a pass.", "A lower arrangement may exist. A fragment that is no step's reactant has seldom had such a start.", "Of 161 random states and tops on covered faces, a search twice as long from another seed found one lower by over 0.1 eV for 29 (18%), by 1.12 eV at most, and only a higher one for 25. It found one for 1 of the 2 that had none.", "In 14 random cases with no spin in the narrower cells, VASP's r²SCAN+rVV10 gave the saddles' heights over their two ends within 0.008 eV of this program's on average (1.0% of their mean size), and 0.04 eV at worst."], "search": "The learned potential PET-MAD relaxed 72 starts, and then 32 changes to the lowest. Some were set aside, as it bonded to a spectator (49 starts); two spectators came within bonding distance (6 starts); one of the slab's atoms left its site (1 start). Another learned potential relaxed the lowest again. DFT relaxed 1 of the proposed structures.", "reaction": "0.5 H2(g) → H*", "its_energy_eV": {"covered": {"rev-vdW-DF2": 1.04, "r²SCAN+rVV10": 1.07, "optB88-vdW": 1.03, "RPBE": 1.52, "range": "0.49 eV, 42% of their mean size (0.04 eV without RPBE)", "signs": "agree"}, "clean": {"rev-vdW-DF2": -0.7, "r²SCAN+rVV10": -0.81, "optB88-vdW": -0.67, "RPBE": -0.58}}, "rise_from_the_clean_face_eV": {"rev-vdW-DF2": 1.75, "r²SCAN+rVV10": 1.88, "optB88-vdW": 1.71, "RPBE": 2.1, "range": "0.39 eV, 21% of their mean size (0.17 eV without RPBE)", "signs": "agree"}, "in_rev-vdW-DF2": {"bonded": "H to 4 Mo", "bonded_on_the_clean_face": "H to 3 Mo", "bonds_to_the_slab_Å": {"H1–Mo(s)": [1.84, 1.86, 1.96, 1.96]}, "bader_charge_e": -0.51, "work_function_eV": {"the_layer_alone": 6.87, "with_it": 6.36}, "wavenumbers_cm-1": "804 879 1751", "to_the_nearest_spectators_Å": ["H1–O(l) 2.68", "H1–O(l) 2.73", "H1–O(l) 2.87"], "structure_Å": "H1 0.00 0.00 -1.00; Mo(s) 1.11 -0.56 -2.39; Mo(s) -0.02 -1.69 0.00; Mo(s) -1.26 0.83 0.05; Mo(s) 1.55 0.81 -0.12; O(l) 1.38 -0.77 1.16; O(l) -1.37 -0.80 1.23; O(l) 0.18 2.04 1.01"}, "doubts": ["Some of these results are doubtful; see the notes after them."], "notes_on_the_results": {"doubts": ["H* has an atom of H sunk below the slab's outer ones. Sites under a face weren't sought, so another face's or fragment's may have been missed."]}, "run_times": ["a search for a fragment's layers with the learned potential PET-MAD (89 atoms): 1,288 s on 16 vCPUs (AMD EPYC).", "anneals by molecular dynamics, and relaxations with a learned potential, and not DFT (80 atoms): 117 s on one shared H100.", "relaxations with a learned potential, and not DFT, 2 runs (80 to 81 atoms): 1 s each on one shared H100.", "rev-vdW-DF2 relaxation of a slab in our DFT code, 4 runs (80 to 81 atoms): 32 to 65 s each on 16 vCPUs (AMD EPYC, Intel Xeon).", "rev-vdW-DF2 single point on a slab in our DFT code, with a search for lower electronic states, 4 runs (80 to 81 atoms): 22 to 377 s each on 16 vCPUs (AMD EPYC, Intel Xeon).", "a search for a fragment's poses with the learned potential PET-MAD (65 atoms): 28 s on 16 vCPUs (AMD EPYC).", "a search for a fragment's poses among spectators with the learned potential PET-MAD (81 atoms): 290 s on 16 vCPUs (Intel Xeon).", "r²SCAN+rVV10 single point on a slab in our DFT code, with a search for lower electronic states, 2 runs (80 to 81 atoms): 191 to 196 s each on 16 vCPUs (AMD EPYC).", "optB88-vdW single point on a slab in our DFT code, with a search for lower electronic states, 2 runs (80 to 81 atoms): 36 to 66 s each on 16 vCPUs (AMD EPYC).", "RPBE single point on a slab in our DFT code, with a search for lower electronic states, 2 runs (80 to 81 atoms): 51 to 65 s each on 16 vCPUs (AMD EPYC, Intel Xeon).", "rev-vdW-DF2 force constants of an adsorbate by finite differences in our DFT code (81 atoms): 111 s on 16 vCPUs (AMD EPYC)."]}